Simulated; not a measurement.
{"material": "amorphous As₁₄Si₁₄Te₇₂", "family": "chalcogenide glasses", "design": {"Ge": 0, "As": 14, "Sb": 0, "Si": 14, "Ga": 0, "chalcogens": {"Te": 100}}, "nominal_atomic_percent": {"As": 14, "Si": 14, "Te": 72.0}, "method": "A learned potential (a NEP fitted to r²SCAN-D3) cooled 16 melts of about 400 atoms from 1400 K at 0.5 K/ps in LAMMPS. The melts were cooled under 0.1 GPa, which was then released. The densities and neighbours are the potential's, at 300 K, over the 16 that stayed amorphous. The mean coordination counts an atom's neighbours, which lie within 1.18 times the sum of the covalent radii. The neighbours are counted in the same way. The rest are means over small cells, which the potential quenched faster. r²SCAN-D3 in the DFT code relaxed the atoms without spin, in a cell whose volume the potential had set, and HSE06 was run on the result. A gap lies between a cell's highest filled and lowest empty levels at Γ. The gap without tail states leaves about four orbitals per hundred atoms out of each band. The formation energy is from the elements' crystals, with no correction. The quench is many orders of magnitude faster than any real melt's, and the glass has no hydrogen or pores, so a deposited film may be denser or lighter. This composition may crystallise or unmix when it is really melted. In tests r²SCAN-D3 lowered the potential's resting cells by 20 to 75 meV/atom, so the potential's structures are approximate.", "check_against_measurements": {"summary": "This method's density was compared with 44 bulk chalcogenide glasses. It was 5% low on average and 12% low at worst, and a change between any two was off by 4.4% (root mean square). Between like glasses of one series it did no better than keeping the volume of an atom constant. The error follows the composition, for a reason that is unchecked. Ge–As–Se glasses with at most 25% Ge and at least 60% Se were 6 to 10% too light and GeS₂ 12%, while selenides with 33 to 40% Ge were within 2%, glasses with Ga within about 3%, and tellurides 0 to 5% too light. The number density is the same quantity over the known mean mass, so it has the same errors. No deposited film was compared, and nor was any gap, formation energy or coordination number.", "properties": {"density": {"bar": "met", "least_change_taken_as_resolved": "13%"}, "number density": {"bar": "met", "least_change_taken_as_resolved": "13%"}}}, "density_g_per_cm3": {"mean": 5.046, "standard_error": 0.008}, "atoms_per_nm3": {"mean": 28.588, "standard_error": 0.044}, "mean_coordination": {"mean": 2.551, "standard_error": 0.006}, "formation_energy_ev_per_atom": {"mean": 0.071, "standard_error": 0.003}, "r2scan_gap_ev": {"mean": 0.511, "standard_error": 0.105}, "r2scan_gap_without_tail_states_ev": {"mean": 1.07, "standard_error": 0.027}, "hse06_gap_ev": {"mean": 0.796, "standard_error": 0.155}, "hse06_gap_without_tail_states_ev": {"mean": 1.447, "standard_error": 0.03}, "each_glass_density_g_per_cm3": [5.099, 5.082, 5.074, 5.021, 5.101, 5.038, 5.038, 5.016, 5.061, 5.023, 4.988, 5.018, 5.049, 5.052, 5.039, 5.034], "neighbours": {"As": {"As": {"number": 0.48, "distance_angstrom": 2.51}, "Si": {"number": 0.547, "distance_angstrom": 2.411}, "Te": {"number": 2.007, "distance_angstrom": 2.669}}, "Si": {"As": {"number": 0.547, "distance_angstrom": 2.411}, "Si": {"number": 0.123, "distance_angstrom": 2.361}, "Te": {"number": 3.33, "distance_angstrom": 2.54}}, "Te": {"As": {"number": 0.39, "distance_angstrom": 2.669}, "Si": {"number": 0.648, "distance_angstrom": 2.54}, "Te": {"number": 1.138, "distance_angstrom": 2.884}}}, "small_cells": {"asked": 6, "relaxed": 6, "with_hse06": 6, "whose_relaxation_ended_early": 0, "with_crystalline_order": 0}, "run_times": ["a learned potential's quench at 0.5 K/ps in LAMMPS, 4 melts to a run, 4 runs (400 atoms): 5,758 to 5,850 s each on 4 vCPUs (AMD EPYC).", "a learned potential's quench of 6 small cells in LAMMPS (82 atoms): 227 s on 4 vCPUs (AMD EPYC).", "r²SCAN-D3 relaxation, 6 runs (76 to 82 atoms): 143 to 604 s each on 16 vCPUs (AMD EPYC, Intel Xeon).", "r²SCAN-D3 single point, 6 runs (76 to 82 atoms): 10 to 29 s each on 16 vCPUs (AMD EPYC, Intel Xeon).", "HSE06 single point, 5 runs (76 to 82 atoms): 48 to 113 s each on 16 vCPUs (Intel Xeon).", "HSE06 single point (81 atoms): 940 s on 16 vCPUs (Intel Xeon)."]}